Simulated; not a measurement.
{"formula": "AgIn3P2Te2", "space_group": "P-4m2", "property": "point defect", "of": {"defect": "Ag vacancy"}, "method": {"name": "DD-RSH-CAM supercell at one k-point, with the atoms held where r²SCAN+rVV10 left them after a search in PBEsol, and corrected for its size", "program": "VASP 6.6.1, with our DFT code for the band gap and the permittivities, and pydefect 0.10.1 for the correction", "known_error": "This sort of defect wasn't checked systematically, but donors' levels deeper than 0.1 eV were 0.4 eV from measured ones on average, and anion vacancies' 0.2 eV."}, "notes": ["Those differ slightly, which adds to the error of any difference between the runs, and can by itself fail a check.", "A shallow level's depth isn't the hybrid's own, since the model takes its mass and permittivity from the study in r²SCAN.", "The remaining notes are on the crystal's structure and ground state.", "The ground state's two gaps alone don't show whether spin–orbit coupling has inverted the bands.", "r²SCAN+rVV10 puts Cu's and Ag's filled d levels too high, so such a compound's gap is typically 0.6 to 1.1 eV too narrow, and can close.", "With spin–orbit coupling a gap in r²SCAN+rVV10 is usually too narrow, unless the bands are inverted, so it needn't be nearer the real one than the gap without."], "caution": "Some of these results are doubtful; see the notes after them.", "structure": {"cell": {"a": 4.301, "c": 12.629}, "sites": [["Ag", "1a", 0, 0, 0], ["In", "1d", 0, 0, 0.5], ["In", "2f", 0.5, 0.5, 0.2755], ["P", "2g", 0, 0.5, 0.3877], ["Te", "2g", 0, 0.5, 0.8642]], "relaxed_in": "r²SCAN+rVV10", "starting_structure": "a calculated one, made by putting other elements into a structure from the Materials Project or the Crystallography Open Database and relaxing it with the learned potential PET-OMat"}, "values": {"host_band_gap_eV": 0.84, "stable_charges": [0, -1], "transition_levels": [{"charges": "0/-1", "above_valence_band_eV": 0.05, "below_conduction_band_eV": 0.79, "kind": "shallow acceptor"}]}, "ground_state": {"method": "r²SCAN+rVV10", "program": "our DFT code", "energy_above_hull_meV_per_atom": 25, "magnetic_order": "none"}, "notes_on_the_results": {"notes": ["Charges from +1 to −1 were calculated, in a supercell of 48 atoms whose images lie 9.6 Å apart. There, at one mean-value k-point, away from Γ, VASP relaxed six defect structures with PBEsol, and then, with r²SCAN+rVV10, the best at each charge that the defect held. A relaxation stops, often at its first step in the second functional, once it is predicted to gain under 4 meV more in the first or 8 meV in the second, and that gain is counted. One that runs out of steps may have up to 50 meV left. The size correction (after Kumagai and Oba) uses a static permittivity of 11.1 to 11.6 by axis, from our DFT code's perturbation theory with r²SCAN. That functional gives this crystal a direct gap of only 0.35 eV, so the permittivity is a rough one, from a coarse k-mesh that avoids the points of high symmetry.", "VASP then ran DD-RSH-CAM on two of the defect's structures and on the perfect cell, with the atoms held. Those are the states that were stable in r²SCAN or might become so, and the hybrid hasn't tested any other charge. The valence-band top is the perfect cell's highest level, moved by r²SCAN's step from its k-point to the true top, and the gap of 0.8 eV is DD-RSH-CAM's by our DFT code. These values leave out spin–orbit coupling, which narrows the ground state's gap by 0.12 eV. DD-RSH-CAM's share of exact exchange falls from 100% at short range to 10% at long range, which is the inverse of the crystal's electronic permittivity, and is half way between at 0.4 Å.", "As the Fermi level rises through the gap, the defect's charge goes from 0 to −1. (0/−1) is shallow: no deeper state of its hole was found, and a hydrogen-like model with a calculated band mass of 0.47 free-electron masses binds it by roughly 0.049 eV. No positive state was found to be stable in the gap.", "Counting from the valence-band top, the study from r²SCAN+rVV10's energies, in HSE06's gap of 0.7 eV, has (0/−1) shallow, about 0.049 eV from the valence-band top by a hydrogen-like model.", "At a charge of −1, its 4 nearest Te (at first 2.75 Å away) move about 0.2 Å inwards.", "In DD-RSH-CAM some of the charge is in a band at a charge of 0, so that state is left out.", "These further numbers aren't settled. A state at a charge of 0 isn't counted, since some of the charge is in a band. If it is counted, then by DD-RSH-CAM's own states, at 0 and −1, (0/−1) lies 0.30 eV above the valence-band top. The energy of so spread a hole depends on the cell. At its one k-point, the perfect crystal's highest filled level lies 0.08 eV below the valence-band top, and the hole gains up to 0.16 eV by exchange with itself."]}, "run_times": {"this_property": ["Our DFT code, r²SCAN DFPT permittivity and Born charges with their ground state (8 atoms, 144 k-points, 1,125-point k-mesh for the density and further k-points of its own for the field's response): 57 s on 16 vCPUs (AMD EPYC).", "Our DFT code, RPA@r²SCAN dielectric matrix at one q-point with its ground state (8 atoms, 4 k-points, 975 empty bands, 150 eV screening cutoff): 25 s on 16 vCPUs (Intel Xeon).", "Our DFT code, DD-RSH-CAM single point, 2 runs (8 atoms, 147 k-points): 62 to 99 s each on 16 vCPUs (Intel Xeon).", "Our DFT code, DD-RSH-CAM's screened stand-in single point with band energies (8 atoms, 147 k-points, bands at 4 k-points): 2.5 min on 16 vCPUs (Intel Xeon).", "Our DFT code, r²SCAN single point, 2 runs (8 atoms): 6 s (36 k-points) and 9 s (144 k-points) on 4 vCPUs (AMD EPYC 9R45).", "Our DFT code, r²SCAN single point with band energies, 4 runs (8 atoms): from 10 s (100 k-points, bands at 3 k-points) to 29 s (100 k-points, bands at 78 k-points) on 4 vCPUs (Intel Xeon), summing to 65 s.", "Our DFT code, HSE06 single point with band energies (8 atoms, 147 k-points, bands at 4 k-points): 2.3 min on 16 vCPUs (AMD EPYC).", "Our DFT code, HSE06 single point (8 atoms, 147 k-points): 84 s on 16 vCPUs (Intel Xeon).", "Our DFT code, r²SCAN DFPT permittivity and Born charges with their ground state (8 atoms, 36 k-points): 3.2 min on 4 vCPUs (Intel Xeon 6975P-C).", "Our DFT code, r²SCAN DFPT Γ-point phonons with their ground state (8 atoms, 36 k-points): 26 min on 4 vCPUs (Intel Xeon Platinum 8375C).", "pydefect, finite-size charge corrections, 6 runs: 1 to 3 s each on 4 vCPUs, summing to 12 s.", "Its runs, timed or not, include those on the perfect crystal, and the semilocal search for the defect's structures."]}}